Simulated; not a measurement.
{"material": "amorphous Bi₄₆W₄₀Te₁₄ oxide", "nominal_atomic_percent": {"Bi": 14.51, "O": 68.45, "Te": 4.42, "W": 12.62}, "how_its_cells_were_made": "The learned potential PET-MAD-S 1.6 cooled 6 melts of about 99 atoms (starting temperature 3900 to 4300 K) at 86 to 94 K/ps, with its pressure corrected to DFT's, to 45% of their starting temperature, and then to 300 K in a few ps. VASP, in r²SCAN+rVV10 without spin, then relaxed each glass's atoms and volume at 0 K. Springs kept the hot anions from pairing. So fast a quench leaves more disorder than a real glass has, and the composition may really crystallise or unmix.", "cells": 6, "density": {"method": "The volume that VASP's r²SCAN+rVV10 gave after the learned potential's quench.", "known_error": "It was 4% from the measured density (root mean square) in 45 oxide glasses and dense films.", "g_per_cm3": 7.01}, "thermal_conductivity": {"method": "Calculated by the harmonic theory of Allen and Feldman, in r²SCAN+rVV10 without spin, by our plane-wave PAW DFT code. That relaxed each cell's atoms again at its volume, to 0.003 eV/Å, and found its force constants by perturbation theory, at 500 eV and Γ. They were interpolated to 4×4×4 wavevectors, with the long-ranged forces of the Born charges. A mode's diffusivity sums its couplings to the others by the heat flux, and we gave that sum's delta function a Gaussian's standard deviation of 0.87 to 0.95 meV, which is four spacings of the lower half of the modes. The modes have Bose–Einstein statistics, and the structure is frozen at every temperature. Anharmonicity, the long free paths of sound waves, any electrons' heat and a film's interfaces are left out.", "known_error": "It usually reads low, and it failed its check on films. For about 55 bulk oxide glasses at room temperature, it gave a median 0.8 of the measured value, and 0.65 to 1.1 for eight in ten. About a quarter of those were measured as diffusivities, which we multiplied by our own heat capacities. For 19 oxide and nitride films the median was 0.8 too, but that range was 0.5 to 1.6, and it predicted the changes between one laboratory's films no better than assuming none. In–Zn and In–Ga–Zn oxides read 0.45 to 0.75, and no oxide of Hf or Zr could be checked. Other temperatures are nearly unchecked, and the cold values can be much lower still, as Si₃N₄'s was at 100 K.", "numerical_tests": "In tests on three to fourteen oxide cells each, other k-points, a higher cutoff or HSE06 moved the value at 300 K by under 2%. Twice the atoms moved Al₂O₃'s by 2%, and SiO₂'s by −1 ± 8%. VASP's force constants, with our own sum, agreed within 3% in two cells.", "cautions": ["Some of these results are doubtful; see the notes after them."], "at_300_k_w_per_m_k": 0.423, "its_standard_error_over_the_cells": 0.01, "by_cell_at_300_k_w_per_m_k": {"1": 0.43, "2": 0.45, "3": 0.412, "4": 0.392, "5": 0.391, "6": 0.463}, "thermal_diffusivity_at_300_k_mm2_per_s": 0.219, "by_temperature_w_per_m_k": {"100 K": 0.26, "150 K": 0.323, "200 K": 0.367, "250 K": 0.399, "300 K": 0.423, "400 K": 0.455, "500 K": 0.474, "600 K": 0.486}, "notes_on_the_results": {"cautions": ["In cells 1, 2, 3 and 5, some interpolated modes away from Γ are imaginary, and are left out."]}}, "minimum_thermal_conductivity": {"method": "Cahill and Pohl's formula, for comparison, with the speeds of sound from Voigt's averages of VASP's r²SCAN+rVV10 elastic constants. For those a learned potential proposed how the ions follow a strain.", "known_error": "For about 75 oxides and nitrides, the value at 300 K was a median 1.0 times the measured one, and 0.7 to 1.6 for eight in ten. Such cells' Young's moduli average about a fifth under the measured ones, so the speeds are probably a tenth low.", "longitudinal_and_transverse_speeds_km_per_s": [2.72, 1.48], "at_300_k_w_per_m_k": 0.47, "at_high_temperature_w_per_m_k": 0.49}, "thermodynamics": {"method": "Our harmonic sums over the same r²SCAN+rVV10 modes of our DFT code, at constant volume.", "known_error": "They weren't checked against measurements. They leave out anharmonicity, expansion, the glass transition and the configurational entropy.", "heat_capacity_j_per_g_k": {"100 K": 0.146, "150 K": 0.194, "200 K": 0.229, "250 K": 0.256, "300 K": 0.275, "400 K": 0.302, "500 K": 0.318, "600 K": 0.328}, "vibrational_entropy_at_300_k_j_per_k_and_mole_of_atoms": 25.5, "zero_point_energy_mev_per_atom": 63.4}, "vibrations": {"method": "Our sums over the same harmonic r²SCAN+rVV10 modes and Allen–Feldman diffusivities of our DFT code, with the cells pooled. A participation ratio is 1 where all atoms share a mode's energy equally.", "known_error": "They weren't checked against measurements. In four cells of various glasses, VASP's wavenumbers agreed within about 5 cm⁻¹ (root mean square). So small a cell describes the lowest band poorly, and overstates a localised mode's participation ratio.", "columns": ["per cent of the modes", "their mean diffusivity in mm²/s", "per cent of the conductivity at 300 K", "their mean participation ratio at Γ", "per cent of the infrared intensity at Γ, by the Born charges of every cell"], "by_wavenumber_per_cm": {"0 to 100": [20.0, 0.324, 37.9, 0.26, 3.3], "100 to 200": [19.6, 0.199, 22.0, 0.34, 6.9], "200 to 300": [13.8, 0.183, 13.3, 0.3, 10.6], "300 to 400": [15.5, 0.194, 14.1, 0.27, 11.9], "400 to 500": [7.3, 0.13, 4.0, 0.14, 6.3], "500 to 600": [3.7, 0.086, 1.1, 0.07, 8.7], "600 to 700": [4.8, 0.145, 1.9, 0.1, 16.5], "700 to 800": [6.0, 0.238, 3.1, 0.14, 22.0], "800 to 900": [5.1, 0.255, 2.3, 0.15, 11.4], "900 to 1000": [4.1, 0.044, 0.3, 0.06, 2.5], "1000 to 1100": [0.1, 0.001, 0.0, 0.02, 0.0]}}, "dielectric_response": {"method": "Perturbation theory in r²SCAN+rVV10 by our DFT code, on a shifted 2×2×2 mesh, with the ions' part from the harmonic modes at Γ. One soft mode can dominate that part in a cell, so these are medians over every cell.", "known_error": "These weren't themselves checked against measurements. In 356 oxide cells both constants were a median 2% above those of a method in VASP, whose static constant erred by about 25% against measured oxides. That one was 1.6 to 1.8 times too high for five of nine films with much La or Zr, and only 0.4 to 0.6 of the four highest measured constants, those of Nb₂O₅, SrTa₂O₆, LaLuO₃ and a bismuth borate.", "electronic_dielectric_constant": 4.24, "static_dielectric_constant": 23.0, "mean_born_charges_e": {"Bi": 4.51, "O": -2.14, "Te": 3.82, "W": 5.15}}, "run_times": ["r²SCAN+rVV10 relaxation, perturbation theory with a field and Allen–Feldman sums in our DFT code, 6 runs (98 to 104 atoms): 764 to 953 s each on 16 vCPUs (AMD EPYC)."]}